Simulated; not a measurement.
{"formula": "Y3OsO7", "space_group": "C222_1", "property": "magnetic ground state among collinear orders", "method": {"name": "r²SCAN", "program": "dft", "known_error": "On insulators without a U in our tests, it told rightly whether a magnet has a net moment or is an antiferromagnet in 124 of 135, missed measured ordered moments by 0.4 μB on average, and gave an order to 9 of 22 that really have none."}, "notes": ["The moments are spins alone, and a site's is that within a sphere whose radius is about 0.4 of its atom's shortest bond. That holds only a third to three quarters of a 4d or 5d ion's spin.", "A label such as O4 counts that element's sites, in the structure's order.", "The values with spin–orbit coupling rest on a further run, with no atom moved and the spins started along c. All the others leave it out.", "With spin–orbit coupling a gap in r²SCAN is usually too narrow, so it needn't be nearer the real one than the gap without.", "The magnetic orders were compared without spin–orbit coupling, which is strong on Os, and can change which is lowest."], "caution": "Some of these results are doubtful; see the notes after them.", "structure": {"cell": {"a": 7.415, "b": 10.441, "c": 7.374}, "sites": [["Y", "4a", 0.0039, 0, 0], ["Y", "8c", 0.2339, 0.2665, 0.7507], ["Os", "4a", 0.5, 0, 0], ["O", "4b", 0, 0.1306, 0.25], ["O", "4b", 0, 0.5655, 0.25], ["O", "4b", 0, 0.8623, 0.25], ["O", "8c", 0.195, 0.3762, 0.0291], ["O", "8c", 0.1974, 0.3767, 0.4723]], "relaxed_in": "r²SCAN", "starting_structure": "a calculated one from the Alexandria database"}, "values": {"magnetic_order": "antiferromagnetic", "kind_of_order_is_decided_in_this_method": true, "net_moment_μB_per_formula_unit": 0.0, "site_moments_μB": {"Os": [1.36, -1.36], "O4": [0.13, -0.13], "O5": [0.12, -0.12]}, "with_spin_orbit": {"sizes_of_spin_moments_μB": {"Os": 1.31}}, "without_it_on_the_same_k_points": {"sizes_of_spin_moments_μB": {"Os": 1.36}}, "list_of_orders": [{"order": "the ground state's order (spins opposed in all of the Os–Os pairs at 3.69 Å and none at 6.41 Å)", "energy_meV_per_magnetic_atom": -38}, {"order": "spins opposed in all of the Os–Os pairs at 3.69 Å and half at 6.41 Å", "energy_meV_per_magnetic_atom": -38}, {"order": "spins opposed in all of the Os–Os pairs at 3.69 Å and all at 6.41 Å", "energy_meV_per_magnetic_atom": -31}, {"order": "spins opposed in half of the Os–Os pairs at 3.69 Å and half at 6.41 Å", "energy_meV_per_magnetic_atom": -25}, {"order": "parallel spins", "energy_meV_per_magnetic_atom": 0}]}, "ground_state": {"method": "r²SCAN", "program": "dft", "energy_above_hull_meV_per_atom": 0}, "notes_on_the_results": {"notes": ["By their coarse meshes of k-points, the list's energies can be several meV off.", "The crystal's structure is within 0.1 Å of space group Cmcm.", "Spins are opposed in all of the Os–Os pairs at 3.69 Å. The spins form alternating (001) layers, 3.7 Å apart.", "This is the lowest state found from ten collinear starts. The list's distances and energies, per Os, are from rougher runs with fewer k-points, on the structure relaxed from parallel spins. With the two compared states relaxed and with the full k-points, this state lies 44 meV per Os below parallel spins. The list leaves out further states, from −22 up.", "Without a U, the gap in r²SCAN of a compound with moments on an open d shell can be several times too narrow."]}}